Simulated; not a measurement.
{"formula": "ZnMoF6", "space_group": "C2/m", "property": "refractive index and optical absorption", "method": {"name": "r²SCAN+U+rVV10 by independent particles, moved to HSE06's gap, without excitons, local fields, phonons or spin–orbit coupling", "program": "dft", "known_error": "We have no test on magnets, and in our tests on 54 other crystals with direct gaps over 1.2 eV, it missed the refractive index measured below the gap by 3% on average."}, "notes": ["In a magnet one shift for all transitions is crude, and those within an ion's own shell, which colour many such crystals, are missing. Local fields would lower the index and the absorption most for light polarised perpendicular to its layers. In our tests on four layered semiconductors, that index less the one within the layers was 0.2 to 0.6 too high, so a large birefringence may be half the real one, and a small one many times too small or of the wrong sign.", "The onsets share the error of HSE06's gap. In our one test on a magnet of a 4d or 5d metal HSE06's gap was about 2 eV wider than the measured one, and in 44 magnetic insulators of 3d metals it missed by 0.7 eV on average.", "The remaining notes are on the crystal's structure and ground state.", "r²SCAN+U+rVV10 can choose the wrong magnetic order, or give one to a crystal that really has none."], "caution": "The crystal's structure or ground state is in some doubt; see the notes after the results.", "values": {"refractive_index_at_long_wavelengths": 1.64, "electronic_permittivity": 2.67, "refractive_index_at_589_nm": 1.66, "refractive_index_at_589_nm_by_polarisation": {"along b": 1.6, "at 36° from c": 1.68, "at 49° from a": 1.7}, "birefringence_at_long_wavelengths": 0.094, "birefringence_at_589_nm": 0.1, "abbe_number": null, "onset_of_direct_absorption_at_1_per_μm_eV": 2.76, "onset_above_band_gap_eV": 0.48, "onset_of_direct_absorption_at_10_per_μm_eV": 5.52, "direct_absorption_at_589_nm_per_μm": 0, "efficiency_of_an_ideal_solar_cell_0.5_μm_thick_by_direct_absorption_percent": 1.1}, "structure": {"cell": {"a": 5.061, "b": 8.109, "c": 5.062, "beta": 102.58}, "sites": [["Zn", "2a", 0, 0, 0], ["Mo", "2d", 0, 0.5, 0.5], ["F", "4i", 0.254, 0, 0.7446], ["F", "8j", 0.2446, 0.3474, 0.7452]], "relaxed_in": "r²SCAN+U+rVV10 (U = 2.7 eV on Mo)", "starting_structure": "a calculated one from the Alexandria database"}, "ground_state": {"method": "r²SCAN+U+rVV10", "program": "dft", "energy_above_hull_meV_per_atom": 52, "magnetic_order": "antiferromagnetic"}, "notes_on_the_results": {"notes": ["Every transition is moved up by 0.43 eV, which makes the least direct gap 2.30 eV, as in HSE06. That is also its band gap, to within 0.02 eV.", "The transition across r²SCAN+U+rVV10's least direct gap is forbidden or nearly so: its Kane energy 2|p|²/m is under 0.01 eV. No transition at that point up to 3.0 eV higher has a mean Kane energy of 1 eV.", "Direct absorption that is under 1 per μm, but can still matter in a thick piece, begins at the least direct gap of 2.30 eV.", "Some polarisation reaches 1 per μm at 2.72 eV, and each has done so by 4.40 eV. But they don't all reach it at once until 5.36 eV.", "Up to 9 eV, the mean ε₂, smoothed by 0.1 eV, has peaks of 1.9 at 5.8 eV, 1.5 at 6.9 eV and 2.1 at 8.1 eV.", "The mean index rises by 0.0196 from 656 to 486 nm, for an Abbe number of 33.6, which doesn't count, since the crystal absorbs at or near those wavelengths.", "Sunlight (AM1.5G) offers 9.3 mA/cm² above the band gap of 2.28 eV, of which a film 500 nm thick on a mirror, with no reflection at its front, absorbs 0.6. With only the radiative loss of a perfect absorber with that gap, a film's efficiency would be 1.1%.", "The remaining notes are on the crystal's structure and ground state.", "The crystal lies 52 meV per atom above another structure of this formula, one from the Materials Project in space group R-3.", "The gap in r²SCAN+U+rVV10 may be too narrow, but a U on Mo or W can also open a gap in a crystal that is really a metal."]}, "run_times": {"this_property": ["HSE06 single point, 2 runs (16 atoms, 32 k-points, spin-polarised): 12 to 20 s each on 16 vCPUs.", "PBEsol+U single point, 2 runs (16 atoms, 12 k-points, spin-polarised): 4 to 5 s each on 4 vCPUs (Intel Xeon).", "PBEsol+U search for the lowest filling of the orbitals (16 atoms, 12 k-points, spin-polarised, light settings): 27 s on 4 vCPUs (Intel Xeon).", "r²SCAN+U+rVV10 single point with independent-particle optics (16 atoms, 192 k-points, 96-point k-mesh for the optics, 124 bands, k·p interpolation between the k-points, spin-polarised): 87 s on 16 vCPUs (Intel Xeon).", "r²SCAN+U+rVV10 single point with independent-particle optics (16 atoms, 192 k-points, 1 k-point for the optics, 33 empty bands, spin-polarised): 18 s on 16 vCPUs (AMD EPYC).", "Together these used 39 vCPU-minutes."]}}